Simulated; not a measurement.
{"formula": "MoPt3Zn2", "space_group": "P4/mmm", "property": "plasma frequency and Fermi velocity", "method": {"name": "r²SCAN", "program": "The DFT code and BoltzTraP2 26.3.1", "known_error": "In our tests on 28 metals, its plasma frequencies missed the measured ones by 13% in the median and were mostly too high, most of all in the magnets Fe and FeSn, at 1.7 and 2.6 times the measured."}, "notes": ["BoltzTraP2 interpolated the bands from 546 irreducible k-points. The sums over the Fermi surface are at 300 K, without spin–orbit coupling. The plasma frequency is Drude's, unscreened. All electrons are taken to have one mean free path λ, which isn't calculated. Correlations that make electrons heavier are left out."], "values": {"plasma_frequency_eV": 6.04, "rms_fermi_velocity_1e5_m_per_s": 6.7, "resistivity_times_mean_free_path_1e-16_ohm_m2": 10.1, "lowest_plasma_frequency_eV": 5.78, "highest_plasma_frequency_eV": 6.17, "resistivity_times_mean_free_path_along_best_axis_1e-16_ohm_m2": 9.73, "resistivity_times_mean_free_path_along_worst_axis_1e-16_ohm_m2": 10.9}, "structure": {"cell": {"a": 2.784, "c": 11.233}, "sites": [["Mo", "1a", 0, 0, 0], ["Pt", "1d", 0.5, 0.5, 0.5], ["Pt", "2h", 0.5, 0.5, 0.1724], ["Zn", "2g", 0, 0, 0.3396]], "relaxed_in": "r²SCAN", "starting_structure": "a calculated one from the Alexandria database"}, "ground_state": {"method": "r²SCAN", "program": "dft", "energy_above_hull_meV_per_atom": 22, "magnetic_order": "none"}, "notes_on_the_results": {"notes": ["The plasma frequency is 6.17 eV in the ab plane and 5.78 along c, with a root mean square of 6.04. On their own k-mesh, these sums have 0.45 states per eV and atom at the Fermi level.", "The resistivity times λ is 9.73 × 10⁻¹⁶ Ω m² in the ab plane and 10.9 along c, with a harmonic mean of 10.1."]}, "run_times": {"this_property": ["r²SCAN single point with band energies, 4 runs (6 atoms, 512 k-points): from 12 s (bands at 98 k-points) to 22 s (bands at 320 k-points) on 4 vCPUs (AMD EPYC), summing to 73 s.", "r²SCAN single point with band energies (6 atoms, 512 k-points, bands at 546 k-points): 8 s on 16 vCPUs (AMD EPYC).", "BoltzTraP2, band interpolation and Boltzmann transport, 3 runs (6 atoms, 7 bands): from 13 s (225 irreducible k-points) to 14 s (546 irreducible k-points) on 4 vCPUs (AMD EPYC), summing to 41 s.", "Together these used 9.7 vCPU-minutes."]}}